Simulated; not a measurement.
{"series": "Cu–B pairs in conductors", "what_changes": "the host", "about": "These values are gathered from the members' own records, and the series may have further members that aren't given here. A pair of members is compared in the methods that have both. The methods disagree on it if two put it in opposite orders, each by more than any stated margin, and it's otherwise too close to tell if one is within that margin. Signs are counted likewise. A percentage is null where the mean size is within the margin. Agreement between methods doesn't show that they're right.", "quantities": [{"quantity": "the greatest binding energy among the forms calculated, positive where the two attract, in eV", "methods_and_checks": [{"for": ["Al, with Cu (in place of Al) and B (between the sites)"], "about": "Plane-wave PAW DFT in VASP 6.6.1, at 0 K and with no zero-point energy, in one periodic supercell of the ideal crystal. The learned potential PET-MAD proposed starts, and r²SCAN relaxed them. PBEsol and RPBE are single points on those structures, scaled to each one's own volume, and might themselves prefer others. r²SCAN is corrected to a denser k-mesh, on which the other two ran self-consistently. All three share r²SCAN's correction for elastic images. Against five measured pairs of substitutional metals in Cu and Ag, r²SCAN's mean error is 0.03 eV (29%), and it missed our mark on their differences, so close members may be out of order. It binds six measured pairs with interstitial guests in Nb and Ta 8 to 80% too weakly, which met our mark for two interstitials, and missed it for an interstitial with a substitutional guest. Compounds haven't been checked. In three tests in Al and Cu, a larger cell moved r²SCAN's values by 0.001 to 0.08 eV (2 to 60%)."}, {"for": ["Mo, with Cu (in place of Mo) and B (between the sites)", "Ru, with Cu (in place of Ru) and B (between the sites)"], "about": "Plane-wave PAW DFT in VASP 6.6.1, at 0 K and with no zero-point energy, in one periodic supercell of the ideal crystal. The learned potential PET-MAD proposed starts, and r²SCAN relaxed them. PBEsol and RPBE are single points on those structures, scaled to each one's own volume, and might themselves prefer others. All three share r²SCAN's corrections for a denser k-mesh and for elastic images. Against five measured pairs of substitutional metals in Cu and Ag, r²SCAN's mean error is 0.03 eV (29%), and it missed our mark on their differences, so close members may be out of order. It binds six measured pairs with interstitial guests in Nb and Ta 8 to 80% too weakly, which met our mark for two interstitials, and missed it for an interstitial with a substitutional guest. Compounds haven't been checked. In three tests in Al and Cu, a larger cell moved r²SCAN's values by 0.001 to 0.08 eV (2 to 60%)."}], "members": [{"member": "Al, with Cu (in place of Al) and B (between the sites)", "note": "r²SCAN's are 3.59 Å apart. Its own record lists doubts.", "r²SCAN": 0.059, "PBEsol": 0.046, "RPBE": 0.042}, {"member": "Mo, with Cu (in place of Mo) and B (between the sites)", "note": "r²SCAN's are 1.87 Å apart. Its own record lists doubts.", "r²SCAN": 1.052, "PBEsol": 1.049, "RPBE": 0.858}, {"member": "Ru, with Cu (in place of Ru) and B (between the sites)", "note": "r²SCAN's are 1.94 Å apart.", "r²SCAN": 0.237, "PBEsol": 0.246, "RPBE": 0.177}], "agreement": {"margin": 0.02, "all methods": {"on_each_member's_sign": {"agree": 3, "disagree": 0}, "on_each_pair's_order": {"agree": 3, "disagree": 0}}, "PBEsol against r²SCAN": {"on_each_member's_sign": {"agree": 3, "disagree": 0}, "on_each_pair's_order": {"agree": 3, "disagree": 0}, "mean_difference": -0.00233, "mean_absolute_difference_as_percent_of_the_mean_size": 1.9, "mean_absolute_difference_in_changes_between_members_as_percent_of_their_mean_size": 2.2}, "RPBE against r²SCAN": {"on_each_member's_sign": {"agree": 3, "disagree": 0}, "on_each_pair's_order": {"agree": 3, "disagree": 0}, "mean_difference": -0.0903, "mean_absolute_difference_as_percent_of_the_mean_size": 20.1, "mean_absolute_difference_in_changes_between_members_as_percent_of_their_mean_size": 17.8}}}, {"quantity": "the binding energy of the closest form calculated (r²SCAN's lowest of any within 0.15 Å of the least distance), positive where the two attract, in eV", "methods_and_checks": [{"for": ["Al, with Cu (in place of Al) and B (between the sites)"], "about": "Plane-wave PAW DFT in VASP 6.6.1, at 0 K and with no zero-point energy, in one periodic supercell of the ideal crystal. The learned potential PET-MAD proposed starts, and r²SCAN relaxed them. PBEsol and RPBE are single points on those structures, scaled to each one's own volume, and might themselves prefer others. r²SCAN is corrected to a denser k-mesh, on which the other two ran self-consistently. All three share r²SCAN's correction for elastic images. Against five measured pairs of substitutional metals in Cu and Ag, r²SCAN's mean error is 0.03 eV (29%), and it missed our mark on their differences, so close members may be out of order. It binds six measured pairs with interstitial guests in Nb and Ta 8 to 80% too weakly, which met our mark for two interstitials, and missed it for an interstitial with a substitutional guest. Compounds haven't been checked. In three tests in Al and Cu, a larger cell moved r²SCAN's values by 0.001 to 0.08 eV (2 to 60%)."}, {"for": ["Mo, with Cu (in place of Mo) and B (between the sites)", "Ru, with Cu (in place of Ru) and B (between the sites)"], "about": "Plane-wave PAW DFT in VASP 6.6.1, at 0 K and with no zero-point energy, in one periodic supercell of the ideal crystal. The learned potential PET-MAD proposed starts, and r²SCAN relaxed them. PBEsol and RPBE are single points on those structures, scaled to each one's own volume, and might themselves prefer others. All three share r²SCAN's corrections for a denser k-mesh and for elastic images. Against five measured pairs of substitutional metals in Cu and Ag, r²SCAN's mean error is 0.03 eV (29%), and it missed our mark on their differences, so close members may be out of order. It binds six measured pairs with interstitial guests in Nb and Ta 8 to 80% too weakly, which met our mark for two interstitials, and missed it for an interstitial with a substitutional guest. Compounds haven't been checked. In three tests in Al and Cu, a larger cell moved r²SCAN's values by 0.001 to 0.08 eV (2 to 60%)."}], "members": [{"member": "Al, with Cu (in place of Al) and B (between the sites)", "note": "r²SCAN's are 2.11 Å apart. Its own record lists doubts.", "r²SCAN": 0.033, "PBEsol": 0.023, "RPBE": -0.035}, {"member": "Mo, with Cu (in place of Mo) and B (between the sites)", "note": "r²SCAN's are 1.87 Å apart. Its own record lists doubts.", "r²SCAN": 1.052, "PBEsol": 1.049, "RPBE": 0.858}, {"member": "Ru, with Cu (in place of Ru) and B (between the sites)", "note": "r²SCAN's are 1.94 Å apart.", "r²SCAN": 0.237, "PBEsol": 0.246, "RPBE": 0.177}], "agreement": {"margin": 0.02, "all methods": {"on_each_member's_sign": {"agree": 2, "disagree": 1}, "on_each_pair's_order": {"agree": 3, "disagree": 0}}, "PBEsol against r²SCAN": {"on_each_member's_sign": {"agree": 3, "disagree": 0}, "on_each_pair's_order": {"agree": 3, "disagree": 0}, "mean_difference": -0.00133, "mean_absolute_difference_as_percent_of_the_mean_size": 1.7, "mean_absolute_difference_in_changes_between_members_as_percent_of_their_mean_size": 1.9}, "RPBE against r²SCAN": {"on_each_member's_sign": {"agree": 2, "disagree": 1}, "on_each_pair's_order": {"agree": 3, "disagree": 0}, "mean_difference": -0.107, "mean_absolute_difference_as_percent_of_the_mean_size": 24.4, "mean_absolute_difference_in_changes_between_members_as_percent_of_their_mean_size": 13.2}}}]}